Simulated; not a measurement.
{"formula": "Sr2Au2Al", "space_group": "C2/m", "property": "relaxed structure and formation energy", "method": {"name": "r²SCAN", "program": "our DFT code", "known_error": "On alloys and other crystals with few anions or none in our tests, it missed measured formation enthalpies by 0.05 eV per atom and volumes by 1.5% on average. Its competing phases and elements may have used any of our builds. Put on one zero, their energies agreed within 0.13 meV per atom in nine of ten, but about one magnetic run in fifty ended in another state."}, "notes": ["A learned potential took the relaxation's first steps, and DFT finished it. No distortion of lower symmetry was looked for, except any that an order of spins or orbitals brings, so the crystal may be unstable against one.", "The values with spin–orbit coupling rest on a further run, with no atom moved. All the others leave it out. In our tests on six compounds, our DFT code and VASP differed by 0.01 eV per atom on average in the coupling's effect on the formation energy.", "The hull is built from a list of measured and predicted phases of these elements, in the same method. Most of those were relaxed by a learned potential and then loosely by DFT, which in a few left the potential's cell as it was.", "In our tests the cohesive energies of 22 transition metals missed by 0.4 eV per atom on average, and a compound carries its elements' errors in proportion.", "The states at the Fermi level are averaged over about 0.1 eV.", "A label such as Sr1 counts that element's sites, in the structure's order.", "The formation energy is relative to fcc Sr (ferromagnetic in r²SCAN, unlike the real metal; the moments lower that metal by about 8 meV per Sr atom), fcc Au and fcc Al.", "Our list of phases has no other structure of this formula, so none was compared."], "values": {"formation_energy_eV_per_atom": -0.702, "energy_above_hull_meV_per_atom": 36, "cohesive_energy_eV_per_atom": 3.51, "band_gap_eV": 0.0, "states_at_fermi_level_per_eV_per_atom": 0.67, "unenhanced_sommerfeld_coefficient_mJ_per_K2_per_mol_of_atoms": 1.57, "density_g_per_cm3": 7.42, "volume_Å3_per_atom": 26.7, "magnetic_order": "none", "formation_energy_with_spin_orbit_eV_per_atom": -0.721, "band_gap_with_spin_orbit_eV": 0.0, "states_at_fermi_level_with_spin_orbit_per_eV_per_atom": 0.62, "dimensions_of_bonding": 3, "is_polar": false, "nearest_neighbours_Å": {"Au–Al": 2.58, "Sr–Au": 3.21}, "neighbours": {"Sr1": "7 Au at 3.24 to 3.72 Å, 4 Al (2 at 3.37, 1 at 3.41 and 1 at 3.50 Å) and 4 Sr (1 at 3.74, 2 at 4.02 and 1 at 4.13 Å)", "Sr2": "6 Au at 3.21 to 3.63 Å, 2 Al at 3.59 Å and 6 Sr at 3.88 to 4.17 Å", "Au1": "3 Al (2 at 2.58 and 1 at 2.67 Å), 5 Sr (1 at 3.21, 2 at 3.30 and 2 at 3.42 Å) and 1 Au at 3.30 Å", "Au2": "1 Al at 2.75 Å, 1 Au at 2.96 Å and 7 Sr at 3.24 to 3.63 Å", "Al": "4 Au (2 at 2.58, 1 at 2.67 and 1 at 2.75 Å), 6 Sr at 3.37 to 3.59 Å and 2 Al at 3.47 Å"}, "lowest_mixture_of_other_formulas": [{"formula": "SrAuAl", "space_group": "P2_13", "share_of_atoms": 0.6, "formation_energy_eV_per_atom": -0.682, "structure_is_from": "Alexandria"}, {"formula": "SrAu", "space_group": "P2_1/m", "share_of_atoms": 0.4, "formation_energy_eV_per_atom": -0.822, "structure_is_from": "the Materials Project"}], "energy_above_that_mixture_meV_per_atom": 36}, "structure": {"cell": {"a": 11.918, "b": 4.513, "c": 11.349, "beta": 118.97}, "sites": [["Sr", "4i", 0.0041, 0, 0.1667], ["Sr", "4i", 0.1855, 0, 0.61], ["Au", "4i", 0.3426, 0, 0.9327], ["Au", "4i", 0.4984, 0, 0.6294], ["Al", "4i", 0.2783, 0, 0.1279]], "relaxed_in": "r²SCAN", "before_relaxation": {"source": "a calculated one from the Alexandria database", "space_group": "C2/m", "cell": {"a": 12.118, "b": 4.454, "c": 11.55, "beta": 119.1}, "sites": [["Sr", "4i", 0.0065, 0, 0.1672], ["Sr", "4i", 0.1836, 0, 0.608], ["Au", "4i", 0.3433, 0, 0.932], ["Au", "4i", 0.4965, 0, 0.6301], ["Al", "4i", 0.282, 0, 0.1301]]}}, "notes_on_the_results": {"notes": ["The relaxed crystal is itself among the listed phases, one from Alexandria.", "No lower state came from starting with parallel spins."]}, "run_times": {"relaxation_and_ground_state": ["The learned potential PET-MAD, first guess at the structure, which DFT may not use (10 atoms): 14 s on 4 vCPUs (Intel Xeon).", "Our DFT code, r²SCAN single point, 2 runs (10 atoms): 20 s (144 k-points, light settings) and 35 s (40 k-points, spin-polarised) on 4 vCPUs (Intel Xeon).", "Our DFT code, r²SCAN single point, 3 runs (10 atoms): from 11 s to 24 s (both of those: 144 k-points, spin-polarised, light settings) on 16 vCPUs (Intel Xeon), summing to 51 s.", "Our DFT code, r²SCAN relaxation, 2 runs (10 atoms): 21 s (160 k-points, 6 steps) and 30 s (384 k-points, 5 steps) on 16 vCPUs (Intel Xeon).", "Our DFT code, r²SCAN single point with band energies (10 atoms, 200 k-points, bands at 270 k-points): 28 s on 16 vCPUs (Intel Xeon).", "Our DFT code, r²SCAN single point with density of states (10 atoms, 100 k-points, 800-point k-mesh for the density of states): 18 s on 16 vCPUs (Intel Xeon).", "Our DFT code, r²SCAN+SOC single point with density of states (10 atoms, 100 k-points, 800-point k-mesh for the density of states): 61 s on 16 vCPUs (Intel Xeon).", "Together these used 60 vCPU-minutes."]}}